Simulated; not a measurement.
{"material": "amorphous SiO₂/largely crystalline HfO₂ with an oxide layer of 75% Eu and 25% La", "family": "dipole layers between amorphous silica and largely crystalline hafnia", "design": {"dopant": "Eu", "codopant": "La", "share": 25}, "added_cations_1e14_per_cm2": {"Eu": 5.44, "La": 1.81}, "method": "Learned potentials made this structure. NEP89 quenched the two films, and PET-MAD relaxed them, and then, with every mass set to 25 u, melted the middle of the stack at 5000 K, held it at 3200 K for 4.5 ps, cooled it to 1400 K in 9 ps and then to 100 K, and relaxed it. r²SCAN in VASP at 420 eV (PAW, Γ point, dipole correction) then relaxed it for up to 12 steps, towards 0.12 eV/Å. Atoms tagged 0 stayed where the potentials put them, and those tagged 2 moved as one body. A threshold shift is the vacuum step of a blank, which is the same stack with a layer of HfO₂, less this stack's. The learned potential is poor for open 4f shells, so it melted Y in place of Eu, and only the DFT relaxation tells the two apart. There Eu is trivalent, with its 4f electrons held in the core, so their levels are left out of the gap. Our DFT code has no PAW file of Eu, Gd or Yb with 4f in the core, so VASP calculated these cells. The undoped ones are our DFT code's.", "check_against_measurements": "This method missed its check: for six elements, differences between mean shifts were 0.32 V off, where 0.25 was allowed and predicting no change gives 0.44. That supports a large change's direction, and not its size. The other quantities are unchecked. No measured shift was compared for Eu.", "limits": "There is no silicon channel, gate metal or fixed charge, and the layer was put at the interface by hand. The potentials have no explicit long-range electrostatics. PET-MAD's energies favour large dipoles more than r²SCAN's do, so it probably exaggerates differences between layers. The slab's free faces can set its gap. The melt's height is fixed by an assumed volume for each oxide, which the added thickness mostly repeats.", "note": "This is one small glass. Its step scatters from glass to glass by 0.6 to 1.2 V, depending on the layer, so only the mean of many is a prediction. A state's shares are of its weight inside VASP's PAW spheres, and another division would give other shares.", "zero_of_the_shifts": "The blank only adds HfO₂ to HfO₂, which should shift nothing, yet its vacuum step lies 0.26 ± 0.05 V from that of the stack with no layer, for an unknown cause. So the zero of these shifts is unsure by about that much, and those from the blank were mostly more negative than the measured ones.", "threshold_shift_of_all_cells_V": {"mean": -0.453, "standard_error": 0.068, "cells": 128, "mean_from_the_stack_with_no_layer": -0.188}, "r2SCAN": {"vacuum_step_hafnia_less_silica_eV": -1.275, "slab_gap_eV": 4.282, "highest_filled_state_shares": {"Si": 0.0, "O": 0.84, "Hf": 0.04, "Eu": 0.11, "La": 0.0}, "lowest_empty_state_shares": {"Si": 0.0, "O": 0.13, "Hf": 0.85, "Eu": 0.02, "La": 0.0}, "threshold_shift_V": -0.269, "largest_force_left_eV_per_angstrom": 0.304, "dopants": {"Eu": {"effective_coordination_number": 5.45, "oxygen_bond_angstrom": 2.325, "share_of_its_oxygens_on_Si": 0.33, "share_of_its_oxygens_on_Hf": 0.63}, "La": {"effective_coordination_number": 5.68, "oxygen_bond_angstrom": 2.445, "share_of_its_oxygens_on_Si": 0.38, "share_of_its_oxygens_on_Hf": 0.46}}, "Si_O_Si_bridges": 44, "oxygens_on_one_Si": 8, "O_O_bonds": 0}, "structure_from_the_learned_potentials": {"cell_angstrom": [10.5, 10.5, 29.0], "elements": "Si O Si Si Si O O O O Si O O Si O O O O O Si O O Si O O Si Si O Si O Si O O O O Si O O Si O Si O O O Si Si O Si Si Si O Si O O O Si O O O O O O O O Si O O O O O Si O O Hf O Hf O O O O O O Hf O O O Hf Hf O Hf O O Hf Hf Hf O O Hf O Hf O O Hf Hf Hf O Hf O O O Hf O O Hf Hf Hf O O O O O O Hf O O Hf O O O O O O O O O O Hf O O Hf Hf O O O O Eu O O Eu O O O O La O Eu La Eu O O O Eu O Eu O", "tags": "00001001110001000001110011011001110110111000011011000011100110111100100022121212221221212222211121112112212222112212212112211122222111111211111111111111111111111111", "positions_angstrom": [[8.664, 9.329, 6.209], [10.185, 8.838, 6.148], [7.684, 6.596, 6.062], [7.259, 2.282, 8.488], [8.888, 8.516, 11.115], [2.057, 10.131, 6.13], [5.978, 1.662, 7.695], [0.305, 4.234, 12.324], [2.634, 5.142, 10.956], [2.739, 2.362, 9.09], [9.453, 3.037, 5.216], [3.985, 9.291, 7.606], [4.941, 5.082, 6.236], [10.258, 0.355, 9.533], [10.035, 4.465, 7.465], [1.264, 8.725, 8.194], [8.048, 9.364, 7.729], [1.68, 3.224, 8.262], [7.469, 8.053, 8.529], [3.866, 0.858, 11.58], [3.701, 7.382, 9.791], [2.217, 0.726, 11.447], [6.226, 5.941, 5.719], [8.746, 0.332, 5.599], [5.254, 4.294, 9.112], [3.907, 6.112, 10.819], [8.416, 2.32, 7.373], [9.094, 0.919, 10.587], [4.14, 3.138, 9.302], [5.539, 1.998, 6.149], [4.389, 0.881, 5.878], [1.055, 6.726, 12.22], [10.29, 8.358, 10.304], [7.814, 1.43, 9.736], [3.386, 0.126, 6.92], [1.967, 2.01, 10.479], [0.399, 5.109, 9.863], [2.026, 5.938, 6.083], [8.677, 10.098, 11.433], [4.887, 10.078, 11.598], [6.758, 3.715, 9.028], [6.88, 1.986, 5.226], [7.811, 8.13, 5.461], [4.512, 8.522, 8.907], [0.859, 4.606, 8.379], [9.497, 2.063, 11.672], [9.618, 3.238, 12.84], [1.22, 8.806, 6.573], [1.037, 5.366, 11.375], [5.21, 5.277, 10.375], [9.922, 4.499, 5.836], [8.8, 5.603, 5.44], [1.813, 5.718, 7.684], [5.887, 7.891, 8.388], [4.548, 7.761, 13.316], [9.882, 2.667, 14.357], [4.364, 6.386, 12.404], [4.932, 5.23, 7.839], [3.539, 5.602, 5.617], [1.912, 9.883, 10.557], [1.75, 0.689, 12.983], [0.9, 5.006, 5.319], [5.038, 9.602, 10.066], [0.69, 9.472, 9.56], [7.755, 7.988, 10.1], [6.074, 7.95, 13.765], [4.967, 3.49, 5.925], [1.839, 7.519, 5.83], [3.664, 7.204, 14.572], [8.409, 1.913, 5.802], [7.998, 6.759, 7.677], [3.024, 1.074, 8.163], [6.252, 5.158, 22.259], [7.364, 3.408, 21.968], [6.966, 8.732, 18.39], [10.086, 10.406, 21.771], [6.552, 3.428, 18.056], [7.695, 1.659, 23.782], [3.714, 4.726, 18.887], [4.886, 1.656, 23.734], [10.084, 3.401, 21.766], [3.588, 10.406, 23.357], [9.917, 6.461, 14.743], [2.116, 10.405, 21.965], [7.366, 10.411, 21.969], [1.545, 8.691, 17.67], [1.001, 1.656, 22.248], [1.239, 8.772, 15.741], [1.002, 8.656, 22.25], [2.444, 8.657, 23.78], [2.443, 1.658, 23.773], [8.84, 3.406, 23.355], [1.002, 5.154, 22.248], [10.482, 3.416, 19.648], [0.484, 10.418, 17.848], [4.008, 2.2, 18.365], [6.253, 8.66, 22.257], [6.082, 5.168, 20.063], [10.091, 6.734, 19.61], [9.101, 1.961, 19.4], [4.836, 10.409, 21.774], [4.55, 6.697, 19.548], [2.79, 3.549, 17.381], [8.84, 10.408, 23.357], [7.697, 5.157, 23.784], [4.384, 0.753, 16.857], [10.138, 1.657, 23.727], [4.887, 5.157, 23.733], [2.115, 6.906, 21.966], [6.25, 1.659, 22.258], [2.962, 1.997, 15.985], [6.026, 0.123, 17.891], [3.589, 6.905, 23.358], [3.586, 3.406, 23.357], [10.179, 0.124, 19.638], [10.083, 6.905, 21.767], [4.886, 8.656, 23.73], [5.778, 8.353, 19.948], [2.443, 5.156, 23.779], [3.175, 7.455, 18.349], [6.676, 8.554, 16.414], [8.842, 6.906, 23.358], [7.696, 8.662, 23.784], [0.966, 1.669, 20.147], [5.104, 3.344, 19.648], [8.336, 10.084, 18.976], [4.835, 6.906, 21.774], [10.138, 5.154, 23.723], [4.835, 3.406, 21.775], [2.115, 3.408, 21.962], [10.138, 8.651, 23.726], [6.275, 1.796, 20.131], [0.513, 8.639, 19.894], [8.269, 7.202, 18.807], [9.065, 4.844, 19.145], [3.936, 5.021, 14.314], [0.861, 5.212, 20.173], [7.364, 6.91, 21.974], [7.437, 1.489, 18.391], [7.351, 5.342, 18.18], [0.435, 6.857, 17.793], [5.781, 1.652, 15.279], [3.269, 9.772, 17.5], [2.638, 4.883, 15.9], [3.902, 1.395, 13.86], [5.757, 6.674, 17.906], [5.988, 0.087, 12.64], [0.032, 5.289, 16.342], [8.265, 4.981, 16.405], [3.982, 8.939, 12.397], [3.668, 3.419, 13.365], [8.875, 7.709, 12.486], [10.468, 0.701, 15.546], [0.858, 3.547, 17.772], [6.85, 9.977, 14.643], [7.762, 6.228, 13.947], [7.388, 3.137, 15.266], [4.541, 9.954, 15.239], [9.134, 9.753, 14.568], [5.778, 4.87, 14.898], [4.462, 8.063, 16.432], [8.331, 1.599, 16.573], [0.276, 8.107, 13.762], [8.19, 4.014, 13.17]]}, "structure_after_r2SCAN": {"cell_angstrom": [10.5, 10.5, 29.0], "elements": "Si O Si Si Si O O O O Si O O Si O O O O O Si O O Si O O Si Si O Si O Si O O O O Si O O Si O Si O O O Si Si O Si Si Si O Si O O O Si O O O O O O O O Si O O O O O Si O O Hf O Hf O O O O O O Hf O O O Hf Hf O Hf O O Hf Hf Hf O O Hf O Hf O O Hf Hf Hf O Hf O O O Hf O O Hf Hf Hf O O O O O O Hf O O Hf O O O O O O O O O O Hf O O Hf Hf O O O O Eu O O Eu O O O O La O Eu La Eu O O O Eu O Eu O", "tags": "00001001110001000001110011011001110110111000011011000011100110111100100022121212221221212222211121112112212222112212212112211122222111111211111111111111111111111111", "positions_angstrom": [[8.664, 9.329, 6.209], [10.185, 8.838, 6.148], [7.684, 6.596, 6.062], [7.259, 2.282, 8.488], [8.912, 8.548, 11.114], [2.057, 10.131, 6.13], [5.978, 1.662, 7.695], [0.574, 4.234, 12.266], [2.735, 5.049, 10.76], [2.763, 2.376, 9.08], [9.453, 3.037, 5.216], [3.985, 9.291, 7.606], [4.941, 5.082, 6.236], [10.288, 0.36, 9.498], [10.035, 4.465, 7.465], [1.264, 8.725, 8.194], [8.048, 9.364, 7.729], [1.68, 3.224, 8.262], [7.469, 8.053, 8.529], [3.962, 0.84, 11.453], [3.692, 7.401, 9.768], [2.314, 0.736, 11.429], [6.226, 5.941, 5.719], [8.746, 0.332, 5.599], [5.286, 4.292, 9.095], [3.949, 6.1, 10.728], [8.416, 2.32, 7.373], [9.154, 0.949, 10.564], [4.18, 3.128, 9.27], [5.539, 1.998, 6.149], [4.389, 0.881, 5.878], [1.298, 6.757, 11.979], [10.321, 8.391, 10.327], [7.854, 1.475, 9.752], [3.386, 0.126, 6.92], [2.018, 2.021, 10.483], [0.385, 5.104, 9.842], [2.026, 5.938, 6.083], [8.699, 10.139, 11.422], [4.998, 10.082, 11.486], [6.79, 3.728, 8.997], [6.88, 1.986, 5.226], [7.811, 8.13, 5.461], [4.512, 8.522, 8.907], [0.859, 4.606, 8.379], [9.665, 2.067, 11.639], [9.868, 3.271, 12.769], [1.22, 8.806, 6.573], [1.184, 5.354, 11.252], [5.289, 5.312, 10.325], [9.922, 4.499, 5.836], [8.8, 5.603, 5.44], [1.813, 5.718, 7.684], [5.887, 7.891, 8.388], [4.708, 7.75, 13.197], [10.263, 2.778, 14.291], [4.379, 6.389, 12.296], [4.932, 5.23, 7.839], [3.539, 5.602, 5.617], [1.942, 9.896, 10.557], [1.921, 0.678, 12.982], [0.9, 5.006, 5.319], [5.112, 9.614, 9.974], [0.72, 9.482, 9.557], [7.784, 8.011, 10.097], [6.27, 7.838, 13.531], [4.967, 3.49, 5.925], [1.839, 7.519, 5.83], [3.904, 7.135, 14.482], [8.409, 1.913, 5.802], [7.998, 6.759, 7.677], [3.024, 1.074, 8.163], [6.922, 4.849, 21.883], [8.034, 3.099, 21.592], [7.65, 8.405, 18.023], [10.755, 10.096, 21.395], [7.177, 3.159, 17.734], [8.364, 1.35, 23.406], [4.394, 4.501, 18.535], [5.555, 1.346, 23.358], [10.754, 3.092, 21.391], [4.258, 10.096, 22.981], [10.341, 6.435, 14.529], [2.785, 10.095, 21.589], [8.035, 10.101, 21.593], [2.105, 8.468, 17.344], [1.67, 1.346, 21.872], [1.705, 8.711, 15.462], [1.672, 8.346, 21.874], [3.113, 8.347, 23.404], [3.113, 1.349, 23.398], [9.51, 3.096, 22.979], [1.672, 4.845, 21.873], [11.08, 3.104, 19.309], [1.08, 10.198, 17.548], [4.561, 1.968, 18.107], [6.923, 8.35, 21.881], [6.73, 4.879, 19.744], [10.801, 6.426, 19.232], [9.695, 1.655, 19.072], [5.506, 10.099, 21.398], [5.2, 6.449, 19.237], [3.346, 3.34, 17.111], [9.509, 10.098, 22.981], [8.366, 4.847, 23.409], [4.918, 0.513, 16.651], [10.807, 1.347, 23.351], [5.556, 4.848, 23.357], [2.784, 6.596, 21.591], [6.919, 1.349, 21.882], [3.439, 1.769, 15.796], [6.633, -0.252, 17.495], [4.258, 6.595, 22.983], [4.256, 3.096, 22.982], [10.778, -0.156, 19.307], [10.752, 6.595, 21.391], [5.556, 8.346, 23.354], [6.492, 8.079, 19.623], [3.113, 4.846, 23.403], [3.826, 7.223, 18.092], [7.454, 8.19, 15.986], [9.512, 6.596, 22.982], [8.366, 8.352, 23.408], [1.58, 1.371, 19.798], [5.736, 3.071, 19.291], [8.949, 9.793, 18.615], [5.505, 6.597, 21.398], [10.808, 4.844, 23.348], [5.505, 3.096, 21.399], [2.785, 3.098, 21.586], [10.808, 8.342, 23.35], [6.875, 1.497, 19.766], [1.153, 8.352, 19.526], [8.962, 6.931, 18.508], [9.702, 4.565, 18.886], [4.315, 4.995, 14.087], [1.535, 4.879, 19.808], [8.034, 6.6, 21.598], [8.034, 1.141, 18.087], [7.992, 5.096, 18.005], [1.102, 6.568, 17.428], [6.2, 1.503, 15.138], [3.805, 9.526, 17.233], [3.028, 4.638, 15.612], [4.332, 1.344, 13.71], [6.452, 6.46, 17.639], [6.15, 0.096, 12.452], [0.582, 4.996, 15.859], [8.764, 4.863, 16.176], [4.116, 8.967, 12.343], [4.176, 3.389, 13.142], [8.934, 7.797, 12.511], [11.088, 0.687, 15.32], [1.433, 3.233, 17.461], [7.382, 9.88, 14.32], [8.07, 6.264, 14.089], [7.812, 3.019, 15.161], [5.093, 9.761, 15.037], [9.686, 9.851, 14.302], [6.071, 4.924, 14.86], [5.115, 7.835, 16.194], [8.863, 1.377, 16.289], [0.621, 8.182, 13.542], [8.451, 4.026, 13.1]]}, "run_times": ["melt and quench of 2 cells with the learned potential PET-MAD, 64 runs (164 atoms): 1,841 to 7,386 s each on 4 vCPUs (AMD EPYC, Intel Xeon).", "r²SCAN relaxation in VASP, 128 runs (164 atoms): 1,684 to 7,032 s each on 16 vCPUs (AMD EPYC, Intel Xeon).", "HSE06 single point in VASP, 4 runs (164 atoms): 1,469 to 5,395 s each on 16 vCPUs (AMD EPYC, Intel Xeon)."]}